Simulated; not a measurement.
{"formula": "La5Rh", "space_group": "C2/m", "property": "magnetic ground state among collinear orders", "method": {"name": "r²SCAN", "program": "dft", "known_error": "On metals with no moment on V to Ni or in an f shell in our tests, it told rightly whether a magnet has a net moment or is an antiferromagnet in 4 of 7, gave moments to 7 of 18 that have no magnetic order, and made weak magnets' moments several times too large. Its competing phases and elements may have used any of our builds. Put on one zero, their energies agreed within 0.13 meV per atom in nine of ten, but about one magnetic run in fifty ended in another state."}, "notes": ["The moments are spins alone, and a site's is that within a sphere whose radius is about 0.4 of its atom's shortest bond.", "A label such as La2 counts that element's sites, in the structure's order."], "caution": "Some of these results are doubtful; see the notes after them.", "structure": {"cell": {"a": 12.493, "b": 3.915, "c": 8.648, "beta": 107.42}, "sites": [["La", "2a", 0, 0, 0], ["La", "4i", 0.3206, 0, 0.1809], ["La", "4i", 0.3818, 0, 0.6131], ["Rh", "2c", 0, 0, 0.5]], "relaxed_in": "r²SCAN", "starting_structure": "a calculated one from the Alexandria database"}, "values": {"magnetic_order": "antiferromagnetic", "kind_of_order_is_decided_in_this_method": true, "net_moment_μB_per_formula_unit": 0.0, "site_moments_μB": {"La2": [0.09, -0.09], "La3": [0.05, -0.05], "Rh": [0.04, -0.04]}, "list_of_orders": [{"order": "the ground state's order (spins opposed in all of the La2–La2 pairs at 3.62 Å, none at 5.97 Å and all at 6.03 Å)", "energy_meV_per_magnetic_atom": -13.1}, {"order": "spins opposed in half of the La2–La2 pairs at 3.62 Å, none at 5.97 Å and none at 6.03 Å", "energy_meV_per_magnetic_atom": -8.9}, {"order": "spins opposed in none of the La2–La2 pairs at 3.62 Å, none at 5.97 Å and all at 6.03 Å", "energy_meV_per_magnetic_atom": -7.8}, {"order": "spins opposed in all of the La2–La2 pairs at 3.62 Å, all at 5.97 Å and all at 6.03 Å", "energy_meV_per_magnetic_atom": -5.8}, {"order": "no moments", "energy_meV_per_magnetic_atom": 0}]}, "ground_state": {"method": "r²SCAN", "program": "dft", "energy_above_hull_meV_per_atom": 56}, "notes_on_the_results": {"notes": ["By their coarse meshes of k-points, the list's energies can be several meV off.", "Spins are opposed in all of the La2–La3 pairs at 3.58 Å and in all at 3.61 Å. Only some starts reach its moments, and DFT often gives such a metal moments that the real one lacks, so this one's may not be real.", "This is the lowest state found from 14 collinear starts. The list's distances and energies, per magnetic atom, are from rougher runs with fewer k-points, on the structure relaxed from parallel spins. With the two compared states relaxed and with the full k-points, this state lies 17.2 meV per magnetic atom below the state without moments. The list leaves out further states, from −4.9 up. The atoms that count as magnetic here are 4/5 of the La."]}}